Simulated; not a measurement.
{"formula": "Cs2CuCl4", "space_group": "Pnma", "property": "relaxed structure and ground state", "method": {"name": "revPBE", "program": "dft", "in_general": "The crystal is relaxed with density functional theory in a plane-wave PAW code, using revPBE, a GGA functional, with spin. DFT starts from a learned potential's guess (PET-MAD or PET-OMat) where that lies near the starting structure, and from the starting structure too where the guess goes far. A few collinear magnetic orders are tried wherever a moment survives, and the relaxation keeps the starting symmetry unless such an order lowers it. All this is at 0 K, for perfectly ordered crystals, without zero-point energy, spin–orbit coupling, a Hubbard U or long-range dispersion forces."}, "values": {"volume_Å3_per_atom": 39.29, "density_g_per_cm3": 2.84, "formation_energy_eV_per_atom": -1.377, "band_gap_eV": 0.68, "least_direct_gap_eV": 0.68, "magnetic_order": "antiferromagnetic", "net_spin_moment_μB_per_formula_unit": 0.0, "largest_atomic_spin_moment_μB": 0.52}, "structure": {"cell": {"a": 10.442, "b": 8.097, "c": 13.01}, "sites": [["Cs", "4c", 0.01, 0.25, 0.1754], ["Cs", "4c", 0.1325, 0.25, 0.595], ["Cu", "4c", 0.2289, 0.25, 0.9161], ["Cl", "4c", 0.016, 0.25, 0.8744], ["Cl", "4c", 0.3402, 0.25, 0.069], ["Cl", "8d", 0.2191, 0.0091, 0.3627]], "relaxed_in": "revPBE", "starting_structure": "a measured one from the Crystallography Open Database", "before_relaxation": {"space_group": "Pnma", "cell": {"a": 9.76, "b": 7.609, "c": 12.397}, "sites": [["Cs", "4c", 0.0056, 0.25, 0.1748], ["Cs", "4c", 0.134, 0.25, 0.6032], ["Cu", "4c", 0.2305, 0.25, 0.9181], ["Cl", "4c", 0.0054, 0.25, 0.8812], ["Cl", "4c", 0.343, 0.25, 0.0751], ["Cl", "8d", 0.2063, 0.0112, 0.3556]]}}, "measured": ["Measured at an unlisted temperature: a = 9.760 Å, b = 7.609 Å and c = 12.397 Å (McGinnety, Journal of the American Chemical Society 94, 8406, 1972; COD 4124510). The relaxed volume is 19.5% larger. In the measured cell, the relaxed fractional coordinates put every atom within 0.16 Å of its measured place. One Cu atom's 4 nearest Cl in the measured crystal lie at a mean of 2.23 Å, and in the relaxed one the same atoms lie at a mean of 2.29 Å. Either the calculation or the measurement may be at fault, since published coordinates are often much less sure than the cell."], "notes_on_the_results": {"notes": ["Relaxed Cs₂CuCl₄: space group Pnma, 28 atoms in the primitive cell, 39.29 Å³ per atom, 2.84 g/cm³", "Neighbours: Cs1 has 9 Cl at 3.64 to 4.11 Å and 1 Cu at 4.07 Å. Cs2 has 11 Cl at 3.71 to 4.35 Å and 2 Cu at 4.22 and 4.30 Å. Cu has 4 Cl (2 at 2.28, 1 at 2.29 and 1 at 2.30 Å) [CuCl₄, with angles of 98, 99 and 134°]. Cl1 has 1 Cu at 2.29 Å and 5 Cs at 3.83 to 4.11 Å. Cl2 has 1 Cu at 2.30 Å and 5 Cs at 3.71 to 4.07 Å. Cl3 has 1 Cu at 2.28 Å and 5 Cs at 3.64 to 4.35 Å.", "DFT ends in this structure both from the starting structure and from a learned potential's guess.", "Formation energy: −1.377 eV per atom, from bcc Cs (space group Im-3m), fcc Cu (space group Fm-3m) and Cl₂ molecules.", "Magnetism: antiferromagnetic, with no net moment. Spins are opposed in half of the Cu–Cu pairs at 6.63 Å and in all at 6.78 Å. The spins form (210) layers 1.8 to 2.6 Å apart, two up and two down. The moments within atomic spheres, whose radii are about 0.4 of each atom's shortest bond and so grow with it, are Cu ±0.52, Cl1 ±0.09, Cl2 ±0.08, Cl3 ±0.08 μB. With these spins parallel, the net moment is 1.00 μB per formula unit, which counts the spin outside the spheres too.", "This is the lowest state found from ten collinear starts. On the structure relaxed from parallel spins, rougher runs with fewer k-points give the states these energies in meV per Cu, by the share of Cu–Cu pairs that are opposed: this order (half at 6.63 Å and all at 6.78 Å), −1.0; half at 6.63 Å and half at 6.78 Å, −1.0; half at 6.63 Å and none at 6.78 Å, −1.0; all at 6.63 Å and none at 6.78 Å, −0.4; parallel, 0. With the full k-points, and relaxed only where that promised a gain, this state lies 1.0 meV per Cu below parallel spins. Relaxing this order promised next to no gain, so its structure is the one to which the parallel start relaxed. The list leaves out further states, from −0.3 up.", "Band gap (revPBE): 0.68 eV, direct. That is in the zone of the magnetic cell, which is twice as large as the crystal's primitive cell and folds its bands."]}, "run_times": {"this_calculation": ["The learned potential PET-MAD, first guess at the structure, which DFT may not use (28 atoms): 10 s on 4 vCPUs (AMD EPYC).", "revPBE single point, 9 runs (28 atoms): from 15 s (12 k-points, light settings) to 49 s (12 k-points, spin-polarised) on 4 vCPUs (AMD EPYC), summing to 5.4 min.", "revPBE single point, 7 runs (spin-polarised): from 12 s (56 atoms, 9 k-points, light settings) to 28 s (28 atoms, 64 k-points) on 16 vCPUs (AMD EPYC), summing to 2.2 min.", "revPBE relaxation, 8 runs (spin-polarised): from 12 s (28 atoms, 12 k-points, 2 steps) to 62 s (56 atoms, 24 k-points, 2 steps) on 16 vCPUs (AMD EPYC), summing to 4.0 min.", "revPBE single point with band energies, 2 runs (56 atoms, 24 k-points, spin-polarised): 4.5 min (bands at 30 k-points) and 9.6 min (bands at 63 k-points) on 16 vCPUs.", "Together these used 5.8 vCPU-hours."]}}